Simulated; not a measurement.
{"formula": "FeIr3", "space_group": "Pm-3m", "property": "surface energy and work function", "of": {"face": "(1 1 0)", "terminations": ["FeIr, with 2 Ir at 1.35 Å beneath it as cut", "2 Ir, with FeIr at 1.35 Å beneath it as cut"]}, "method": {"name": "r²SCAN on a slab", "program": "dft", "known_error": "In our r²SCAN tests on four faces of Fe and Ni, work functions were 0.25 to 1.0 eV too low, and Fe's mean surface energy matched measurement; other magnets' are untested."}, "notes": ["The slab was started in the crystal's magnetic order, and no other was tried at the face.", "The surface stress is rough: in our test on one face of a metal, it went from 0.8 to 1.9 N/m with the mesh and the thickness.", "The moments are sizes, for each element's outermost atoms, however deep those lie. Each is within a sphere whose radius is about 0.4 of its atom's shortest bond, so a change in that bond at the face changes the value by that alone.", "The cut breaks 29.4 Fe–Ir (2.69 to 2.70 Å) and 29.4 Ir–Ir (2.69 to 2.70 Å) bonds per nm², for the two new faces together.", "The slab's two sides differ, so its energy and stress are their means, and any pair of numbers is in the order of the terminations.", "The slab is bare and stoichiometric. A learned potential (PET-OMat) chose its cut and starting positions, from which r²SCAN relaxed it, with its middle held. A reconstruction may have been missed, and no other thickness was tried.", "The values leave out spin–orbit coupling.", "The remaining notes are on the crystal's structure and ground state.", "A real form can lie above another if it is made at high pressure or temperature. DFT can also misrank two forms, as r²SCAN puts rutile above anatase, and hcp Co above bcc.", "r²SCAN puts the magnetic metals Cr, Fe and Co too low in energy beside many of their compounds, so one that has been made can seem unstable, most of all where that element is among its competing phases.", "r²SCAN can give a metal moments that are too large, or that the real one lacks, and can choose the wrong order."], "caution": "The crystal's structure or ground state is in some doubt; see the notes after the results.", "values": {"mean_surface_energy_J_per_m2": 2.75, "work_function_eV": [4.8, 4.83], "mean_tensile_surface_stress_averaged_over_directions_N_per_m": 2.6, "outer_atoms_move_out_from_slab_middle_A": [{"Fe": -0.16, "Ir": -0.12}, {"Ir": -0.12}], "moment_within_spheres_of_topmost_atoms_μB": [{"Fe": 3.37}, {"Fe": 3.24}], "their_moment_within_spheres_in_the_crystal_μB": [{"Fe": 3.21}, {"Fe": 3.21}]}, "structure": {"cell": {"a": 3.806}, "sites": [["Fe", "1a", 0, 0, 0], ["Ir", "3c", 0, 0.5, 0.5]], "relaxed_in": "r²SCAN", "starting_structure": "a calculated one from the Materials Project", "slab": {"atoms": 32, "thickness_A": 10.8, "surface_cell": {"a": 5.4, "b": 7.56, "gamma": 90.0}}}, "ground_state": {"method": "r²SCAN", "program": "dft", "energy_above_hull_meV_per_atom": 31, "magnetic_order": "antiferromagnetic"}, "notes_on_the_results": {"notes": ["Another cut of this face gives 2.66 J/m².", "The remaining notes are on the crystal's structure and ground state.", "Another structure of this formula, one from the Materials Project in space group I4/mmm, lies 16 meV per atom below the crystal.", "In its magnetic order, a distortion strains the crystal by up to 0.6%, which is averaged out in the structure that is given."]}, "run_times": {"this_property": ["The learned potential PET-OMat, screening and relaxations of candidate slabs, 3 runs (at most 96 atoms): from 29 s (1 face) to 60 s (8 faces) on 16 vCPUs (AMD EPYC), summing to 2.0 min.", "r²SCAN relaxation in a fixed cell, 4 runs (spin-polarised, cell with vacuum): from 92 s (16 atoms, 100 k-points, 4 steps) to 11 min (32 atoms, 35 k-points, 5 steps) on 16 vCPUs, summing to 21 min.", "r²SCAN single point, 7 runs (spin-polarised): from 15 s (8 atoms, 2,025 k-points) to 5.5 min (40 atoms, 66 k-points, cell with vacuum) on 16 vCPUs, summing to 21 min.", "Together these used 12 vCPU-hours.", "These runs were for 4 cuts of its faces together."]}}